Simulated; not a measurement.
{"formula": "Sn2TeS6", "space_group": "P-31m", "property": "refractive index and optical absorption", "method": {"name": "r²SCAN+rVV10 by independent particles, moved to HSE06's gap, without excitons, local fields, phonons or spin–orbit coupling", "program": "dft", "known_error": "In our tests on 54 crystals with direct gaps over 1.2 eV, it missed the refractive index measured below the gap by 3% on average, while Abbe numbers were about a quarter too high, and absorption near the edge was often only half the measured."}, "notes": ["Local fields would lower the index and the absorption most for light polarised perpendicular to its layers. In our tests on four layered semiconductors, that index less the one within the layers was 0.2 to 0.6 too high, so a large birefringence may be half the real one, and a small one many times too small or of the wrong sign. If p, d or f levels of Te form a band edge, spin–orbit coupling mixes them, which can brighten a weak or forbidden transition, though not one that parity forbids.", "The onsets share the error of HSE06's gap. In our tests on 150 semiconductors to which it gave 1 to 4 eV, HSE06 missed the measured gap by 0.3 eV on average, and was up to about 1 eV too narrow in ionic ones.", "The remaining notes are on the crystal's structure and ground state.", "Without spin–orbit coupling, a narrow gap in r²SCAN+rVV10 of a compound of Sb, Te, Hg or Tl can be too wide as well as too narrow."], "caution": "Some of these results are doubtful; see the notes after them.", "structure": {"cell": {"a": 6.427, "c": 5.988}, "sites": [["Sn", "2c", "1/3", "2/3", 0], ["Te", "1a", 0, 0, 0], ["S", "6k", 0.3456, 0, 0.2485]], "relaxed_in": "r²SCAN+rVV10", "starting_structure": "a calculated one from the Alexandria database"}, "values": {"refractive_index_at_long_wavelengths": 3.15, "electronic_permittivity": 9.95, "refractive_index_at_589_nm": 4.35, "refractive_index_at_589_nm_by_polarisation": {"across c": 4.72, "along c": 3.5}, "birefringence_at_long_wavelengths": 0.352, "birefringence_at_589_nm": 1.226, "abbe_number": null, "onset_of_direct_absorption_at_1_per_μm_eV": 2.03, "onset_above_band_gap_eV": 0.65, "onset_of_direct_absorption_at_10_per_μm_eV": 2.09, "direct_absorption_at_589_nm_per_μm": 13, "efficiency_of_an_ideal_solar_cell_0.5_μm_thick_by_direct_absorption_percent": 13.8}, "ground_state": {"method": "r²SCAN+rVV10", "program": "dft", "energy_above_hull_meV_per_atom": 38, "magnetic_order": "none"}, "notes_on_the_results": {"notes": ["Every transition is moved up by 0.34 eV, which makes the least direct gap 1.98 eV, as in HSE06. The band gap in HSE06 is 1.38 eV, and without phonons nothing is absorbed between the two.", "The transition across r²SCAN+rVV10's least direct gap, at A, is weak: its Kane energy 2|p|²/m is 0.51 eV, as a mean over polarisations (0.00 across c and 1.5 along c). The first transition at that point whose mean Kane energy is 1 eV or more lies 0.47 eV higher.", "The polarisations' onsets lie close together: their spread, from where one reaches 1 per μm to where all do, is 0.02 eV.", "Up to 9 eV, the mean ε₂, smoothed, has peaks of 8.6 at 2.4 eV, 13 at 3.3 eV, 14 at 4.3 eV and 11 at 6.6 eV.", "Light of 589 nm lies above the direct gap, so the index there is the real part of a complex one, which we haven't tested and which can change fast with the wavelength. The mean index doesn't rise from 656 nm to 486, where it is 3.78 and 2.94, so it has no Abbe number.", "Sunlight (AM1.5G) offers 33.8 mA/cm² above the band gap of 1.38 eV, of which a film 500 nm thick on a mirror, with no reflection at its front, absorbs 14.2 by direct transitions. With only the radiative loss of a perfect absorber with that gap, a film's efficiency would be 13.8%. With so indirect a gap a real film also absorbs with a phonon's help, as silicon does, and could be far more efficient.", "Spin–orbit coupling, which is left out, narrows the least direct gap by 0.18 eV, and may move the onsets by as much."]}, "run_times": {"this_property": ["HSE06 single point with band energies (9 atoms, 81 k-points, bands at 3 k-points): 21 s on 16 vCPUs (AMD EPYC).", "r²SCAN+rVV10 single point with independent-particle optics, 2 runs (9 atoms, 96 k-points): 16 s (1 k-point for the optics, 16 empty bands) and 5.3 min (40 empty bands) on 4 vCPUs (AMD EPYC).", "Together these used 28 vCPU-minutes."]}}